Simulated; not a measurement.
{"formula": "SrAg2Br4", "space_group": "C2/m", "property": "electric field gradients and quadrupole couplings", "method": {"name": "r²SCAN+rVV10", "program": "dft", "known_error": "In our tests on 74 crystals, 83 quadrupole couplings of various elements lay typically 10% from the measured ones, and within 25% four times in five, though small ones can be far off."}, "notes": ["The gradients are for atoms at rest. Vzz is the tensor's principal value of largest size. A coupling is the size of eQVzz/h, for the isotope's tabulated quadrupole moment Q (Stone, IAEA, INDC(NDS)-0833, 2021). A site's number counts its element's sites in the structure's order.", "The remaining notes are on the crystal's structure and ground state.", "r²SCAN+rVV10 puts Cu's and Ag's filled d levels too high, so such a compound's gap is typically 1 to 2 eV too narrow, and can close."], "caution": "The crystal's structure or ground state is in some doubt; see the notes after the results.", "values": {"sites": {"Ag": {"Vzz_1e21_V_per_m2": 8.66, "asymmetry": 0.17}, "Sr": {"Vzz_1e21_V_per_m2": 2.98, "asymmetry": 0.59, "isotope": "87Sr", "quadrupole_coupling_size_MHz": 22.0, "highest_NQR_line_MHz": 3.56}, "Br1": {"Vzz_1e21_V_per_m2": 12.7, "asymmetry": 0.63, "Vzz_axis": "along b", "isotope": "79Br", "quadrupole_coupling_size_MHz": 95.1, "highest_NQR_line_MHz": 50.6}, "Br2": {"Vzz_1e21_V_per_m2": 13.3, "asymmetry": 0.38, "Vzz_axis": "along c (towards a neighbouring Ag)", "isotope": "79Br", "quadrupole_coupling_size_MHz": 99.6, "highest_NQR_line_MHz": 51.0}}}, "structure": {"cell": {"a": 12.28, "b": 4.588, "c": 7.849, "beta": 102.06}, "sites": [["Ag", "4i", 0.3781, 0, 0.4485], ["Sr", "2a", 0, 0, 0], ["Br", "4i", 0.1268, 0, 0.3795], ["Br", "4i", 0.3685, 0, 0.1096]], "relaxed_in": "r²SCAN+rVV10", "starting_structure": "a calculated one from the Alexandria database"}, "ground_state": {"method": "r²SCAN+rVV10", "program": "dft", "energy_above_hull_meV_per_atom": 64, "magnetic_order": "none"}, "notes_on_the_results": {"notes": ["By Löwdin's projections, Br1's p orbital along the axis of Vzz holds 1.79 electrons, and the two across it 1.87 each on average; Br2's p orbital along the axis of Vzz holds 1.78 electrons, and the two across it 1.85 each on average. These counts move charge from anions to cations, so they compare only between sites with like neighbours, and to about 0.03 electron. In our tests an imbalance of under 0.2 electron followed the gradient poorly.", "The remaining notes are on the crystal's structure and ground state.", "The crystal's relaxation moved far from the starting structure.", "Another structure of this formula, one from Alexandria in space group C2/m too but with its atoms arranged differently, lies 5 meV per atom below the crystal."]}, "run_times": {"this_property": ["r²SCAN+rVV10 single point with electric field gradients (7 atoms, 192 k-points): 30 s on 4 vCPUs (Intel Xeon).", "r²SCAN+rVV10 single point (7 atoms, 192 k-points): 31 s on 4 vCPUs (Intel Xeon).", "Together these used 4.1 vCPU-minutes."]}}